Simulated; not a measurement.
{"formula": "BaHoFe2O5", "space_group": "Pmma", "property": "relaxed structure and formation energy", "method": {"name": "r²SCAN+U (U = 2.5 eV on Fe)", "program": "our DFT code", "known_error": "On oxides and halides with a U in our tests, it missed measured formation enthalpies by 0.03 eV per atom and volumes by 1% on average. Its competing phases and elements may have used any of our builds. Put on one zero, their energies agreed within 0.13 meV per atom in nine of ten, but about one magnetic run in fifty ended in another state."}, "notes": ["A learned potential took the relaxation's first steps, and DFT finished it. No distortion of lower symmetry was looked for, except any that an order of spins or orbitals brings, so the crystal may be unstable against one.", "The hull is built from a list of measured and predicted phases of these elements, in the same method. Most of those were relaxed by a learned potential and then loosely by DFT, which in a few left the potential's cell as it was.", "The energies of the metals with a U, and of O₂, F₂ and Cl₂, each have a shift that is fitted to measured formation enthalpies.", "A label such as Fe1 counts that element's sites, in the structure's order.", "The formation energy is relative to bcc Ba, hcp Ho (taken without spin, though weak 5d moments would lower that metal by about 20 meV per atom in r²SCAN with 4f frozen), Fe's fitted energy and O₂'s fitted energy.", "Ho is calculated as trivalent, with its 4f electrons held in the core, so their moment and levels are left out. Its PAW file is pslibrary's, regenerated with an added f projector that was set by agreement with VASP.", "Holding 4f in the core leaves false steps in formation energy from one lanthanide to the next. In our tests against measurement, and relative to La₂O₃, the sesquioxides in plain r²SCAN are bound too weakly by 0.4 eV for each Pr, 0.25 for Nd and 0.1 for Sm, and too strongly by up to 0.1 for Tb to Er and 0.2 for Tm. Gd's and Lu's, with 4f in the valence, are 0.15 and 0.2 too weak on that scale. The steps are smaller in alloys. The energy above the hull mostly cancels these steps. A frozen 4f shell overstates the lanthanides' contraction. In our r²SCAN tests against measured cells, insulators' volumes were typically 2% too large with Pr or Nd and 1 to 2% too small with Dy to Tm, against 0.5% too large with Y, La or Lu.", "Its gap is called direct or indirect in the zone of the magnetic cell, which is twice as large as the crystal's primitive cell and folds its bands.", "In our tests on oxides, the gap in r²SCAN with a U missed measured ones by 0.5 eV on average, and was about as often too wide as too narrow.", "r²SCAN+U can choose the wrong magnetic order, or give one to a crystal that really has none."], "caution": "Some of these results are doubtful; see the notes after them.", "structure": {"cell": {"a": 8.042, "b": 3.836, "c": 7.548}, "sites": [["Ba", "2a", 0, 0, 0], ["Ho", "2c", 0, 0, 0.5], ["Fe", "2f", 0.25, 0.5, 0.2561], ["Fe", "2f", 0.25, 0.5, 0.7299], ["O", "2e", 0.25, 0, 0.3159], ["O", "2e", 0.25, 0, 0.6758], ["O", "2f", 0.25, 0.5, 0.0052], ["O", "4j", 0.0125, 0.5, 0.3144]], "relaxed_in": "r²SCAN+U (U = 2.5 eV on Fe)", "before_relaxation": {"source": "a measured one from the Crystallography Open Database", "space_group": "Pmma", "cell": {"a": 8.032, "b": 3.836, "c": 7.522}, "sites": [["Ba", "2a", 0, 0, 0], ["Ho", "2c", 0, 0, 0.5], ["Fe", "2f", 0.25, 0.5, 0.2548], ["Fe", "2f", 0.25, 0.5, 0.7321], ["O", "2e", 0.25, 0, 0.3128], ["O", "2e", 0.25, 0, 0.679], ["O", "2f", 0.25, 0.5, 0.0019], ["O", "4j", 0.0105, 0.5, 0.3115]]}}, "values": {"formation_energy_eV_per_atom": -2.628, "energy_above_hull_meV_per_atom": 14, "band_gap_eV": 1.34, "gap_is_direct": false, "least_direct_gap_eV": 1.43, "density_g_per_cm3": 7.04, "volume_Å3_per_atom": 12.94, "magnetic_order_without_4f_moments": "antiferromagnetic", "kind_of_order_is_decided_in_this_method": true, "net_moment_without_4f_moments_μB_per_formula_unit": 0.0, "dimensions_of_bonding": 3, "is_polar": false, "nearest_neighbours_Å": {"Fe–O": 1.89, "Ho–O": 2.38, "Ba–O": 2.78}, "neighbours": {"Ba": "12 O at 2.78 to 3.17 Å [BaO₁₂ cuboctahedron]", "Ho": "8 O (4 at 2.38, 2 at 2.41 and 2 at 2.44 Å) [HoO₈ cube]", "Fe1": "5 O (1 at 1.89, 2 at 1.96 and 2 at 1.97 Å) [FeO₅ square pyramid]", "Fe2": "5 O (2 at 1.96, 1 at 2.08 and 2 at 2.14 Å) [FeO₅ square pyramid]", "O1, O2 and O4": "2 Fe at 1.96 to 2.14 Å (154 to 158° apart), 2 Ho at 2.38 to 2.44 Å and 2 Ba at 3.05 to 3.17 Å", "O3": "2 Fe at 1.89 and 2.08 Å (180° apart) and 4 Ba at 2.78 Å"}, "shortest_distances_of_other_pairs_Å": {"Ho–Fe": 3.28, "Ba–Fe": 3.39, "Fe–Fe": 3.58, "Ba–Ho": 3.77, "Ba–Ba": 3.84, "Ho–Ho": 3.84}, "lowest_mixture_of_other_formulas": [{"formula": "BaFe2O4", "space_group": "Cmc2_1", "share_of_atoms": 0.518, "formation_energy_eV_per_atom": -2.172, "structure_is_from": "the Materials Project"}, {"formula": "Ho2O3", "space_group": "Ia-3", "share_of_atoms": 0.278, "formation_energy_eV_per_atom": -4.035, "structure_is_from": "the Materials Project"}, {"formula": "Ba2Fe2O5", "space_group": "P2_1/c", "share_of_atoms": 0.167, "formation_energy_eV_per_atom": -2.365, "structure_is_from": "the Materials Project"}, {"formula": "Fe", "share_of_atoms": 0.037}], "energy_above_that_mixture_meV_per_atom": 14}, "measured": ["Measured at an unlisted temperature: a = 8.032 Å, b = 3.836 Å and c = 7.522 Å (Woodward et al., Journal of the American Chemical Society, 2003; COD 4113918). The relaxed volume is 0.5% larger. In the measured cell, the relaxed fractional coordinates put every atom within 0.03 Å of its measured place.", "Measured: volume 12.94 Å³/atom (diffraction).", "Measured: volume 12.87 Å³/atom (diffraction)."], "notes_on_the_results": {"notes": ["Through its 12 O, Ba shares faces with 4 Ba, 2 Ho and 8 Fe, and corners with 4 Ba and 8 Ho. Through its 8 O, Ho shares faces with 2 Ba, edges with 4 Ho and 8 Fe, and corners with 8 Ba. Through its 5 O, each Fe shares faces with 4 Ba, edges with 4 Ho, and corners with 5 Fe (Fe–O–Fe 154 to 180°).", "Another structure of this formula, in space group P4/mmm, lies 16 meV per atom above the crystal.", "The relaxed crystal is itself among the listed phases, and the Materials Project or the COD lists a sample in its space group.", "The lowest calculated mixture of competing phases rests on the fitted energy of Fe, with which that metal's compounds are usually off by 0.1 eV for each of its atoms, and seldom by over 0.3. Alloys and other metal-rich compounds of Fe are left out in r²SCAN+U, and one of them might lower the mixture.", "Occupations of the d shells' natural orbitals, out of 1 for each spin, with U = 2.5 eV on Fe: Fe1, majority 1.00 × 3, 0.98 × 2 and minority 0.29, 0.23, 0.17, 0.15, 0.09; Fe2, majority 1.00, 0.99 × 2, 0.98, 0.96 and minority 0.98, 0.17, 0.08 × 2, 0.06.", "The electrons with a U may settle in several states, and this is the lowest that a search found in this cell."]}, "run_times": {"relaxation_and_ground_state": ["The learned potential PET-OMat, first guess at the structure, which DFT may not use (18 atoms): 10 s on 4 vCPUs (Intel Xeon).", "Our DFT code, r²SCAN+U single point, 14 runs (18 atoms): from 16 s (84 k-points, light settings) to 48 s (84 k-points, spin-polarised, light settings) on 4 vCPUs (AMD EPYC), summing to 6.8 min.", "Our DFT code, r²SCAN+U single point, 23 runs (spin-polarised): from 13 s (36 atoms, 3×3×3 k-mesh, light settings) to 27 s (36 atoms, 40 k-points, light settings) on 16 vCPUs (AMD EPYC), summing to 7.7 min.", "Our DFT code, r²SCAN+U search for the lowest filling of the orbitals, 2 runs (spin-polarised, light settings): 21 s (36 atoms, 8 k-points) and 96 s (18 atoms, 12 k-points) on 4 vCPUs (AMD EPYC).", "Our DFT code, r²SCAN+U relaxation, 4 runs (spin-polarised): from 26 s (18 atoms, 168 k-points, 2 steps) to 53 s (36 atoms, 3×3×3 k-mesh, 11 steps) on 16 vCPUs (AMD EPYC), summing to 2.5 min.", "Our DFT code, r²SCAN+U single point with band energies, 3 runs (36 atoms, 96 k-points, spin-polarised): from 32 s (bands at 11 k-points) to 65 s (bands at 53 k-points) on 16 vCPUs (AMD EPYC), summing to 2.5 min.", "Together these used 4.0 vCPU-hours."]}}